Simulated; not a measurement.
{"series": "A molecule breaks one of a surface atom's bonds (the etchant: HCl; the proton's relay: none; the surface: Si(100)-(2×1), with one H on each dimer atom; the site: 1; the bond: to *Si (a back bond); the atom's end groups: H; the atom's bonds to the solid: 3)", "what_changes": "the dopant", "about": "These values are gathered from the members' own records, and the series may have further members that aren't given here. A pair of members is compared in the methods that have both. The methods disagree on it if two put it in opposite orders, each by more than any stated margin, and it's otherwise too close to tell if one is within that margin. Signs are counted likewise. A percentage is null where the mean size is within the margin. Agreement between methods doesn't show that they're right.", "quantities": [{"quantity": "the adsorption energy, in eV", "methods_and_checks": ["Plane-wave PAW DFT on slabs in VASP 6.6.1, with no zero-point terms. A learned potential proposed the structures, r²SCAN+rVV10 converged them, and any other method is a single point on those. Where 17 saddles from the same search were set against experiments, mostly for small molecules on silicon and metals, r²SCAN+rVV10's energy from the gas was off by 0.38 eV on average (70% of their mean size), and too low in 16. Against seven measured activation energies of eliminations from silanes, halodisilanes and germanes in the gas, r²SCAN+rVV10 with zero-point terms was off by 0.18 eV on average (8%), and missed our mark on the changes between like reactions (0.28 eV off, or about 100% of their mean size). On those molecules ωB97M-V (7%) and CCSD(T) (5%) met our marks. The highest step of one atom's removal didn't predict the measured activation energies of eight whole etches of Si and SiO₂, and missed our mark. Three of those, all by halogens or their atoms, had a stage for which no path to a stable product was found, and the other five were off by 0.8 eV on average (about 80%). These checks, and any counts of repeated searches, are from calculations in our DFT code, another code. The quickest 26 of 28 steps that were searched afresh in both codes had the same sort of outcome, though in one a search found only a part of the path. Their r²SCAN+rVV10 barriers and other energies differed by a mean 0.018 eV (under 2%), and by at most 0.05 eV but for two reaction energies (0.13 and 0.28 eV), whose searches probably found different products. The other 2 weren't compared. RPBE has no dispersion term, so can put a state that dispersion binds, as it does a large adsorbed molecule, far too high. The methods' agreement is therefore also counted without it. One dopant atom in so small a slab is very heavy doping (about 2% of its Si atoms), with no depletion layer. Where its carrier leaves the band for the reacting site, the k-mesh is coarse: in our DFT code a finer one lowered two such barriers on B-doped Si by 0.09 eV (6%). "], "members": [{"member": "As", "note": "Its own record lists a doubt.", "r²SCAN+rVV10": -0.17, "HSE06-D3(BJ)": -0.22, "rev-vdW-DF2": -0.18, "RPBE": 0.16}, {"member": "P", "note": "Its own record lists a doubt.", "r²SCAN+rVV10": -0.2, "HSE06-D3(BJ)": -0.24, "rev-vdW-DF2": -0.2, "RPBE": 0.15}], "agreement": {"margin": 0.03, "all methods but RPBE": {"on_each_member's_sign": {"agree": 2, "disagree": 0}, "on_each_pair's_order": {"agree": 0, "disagree": 0, "too_close_to_tell": 1}}, "all methods": {"on_each_member's_sign": {"agree": 0, "disagree": 2}, "on_each_pair's_order": {"agree": 0, "disagree": 0, "too_close_to_tell": 1}}, "HSE06-D3(BJ) against r²SCAN+rVV10": {"on_each_member's_sign": {"agree": 2, "disagree": 0}, "on_each_pair's_order": {"agree": 0, "disagree": 0, "too_close_to_tell": 1}, "mean_difference": -0.045, "mean_absolute_difference_as_percent_of_the_mean_size": 24.3, "mean_absolute_difference_in_changes_between_members_as_percent_of_their_mean_size": null}, "rev-vdW-DF2 against r²SCAN+rVV10": {"on_each_member's_sign": {"agree": 2, "disagree": 0}, "on_each_pair's_order": {"agree": 0, "disagree": 0, "too_close_to_tell": 1}, "mean_difference": -0.005, "mean_absolute_difference_as_percent_of_the_mean_size": 2.7, "mean_absolute_difference_in_changes_between_members_as_percent_of_their_mean_size": null}, "RPBE against r²SCAN+rVV10": {"on_each_member's_sign": {"agree": 0, "disagree": 2}, "on_each_pair's_order": {"agree": 0, "disagree": 0, "too_close_to_tell": 1}, "mean_difference": 0.34, "mean_absolute_difference_as_percent_of_the_mean_size": 183.8, "mean_absolute_difference_in_changes_between_members_as_percent_of_their_mean_size": null}}}]}